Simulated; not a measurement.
{"formula": "Ca2RhAl3", "space_group": "P6_3/mmc", "property": "surface energy and work function", "of": {"face": "(1 0 -1 1)", "terminations": ["half a plane of Al, with Rh at 0.29 Å beneath it as cut", "half a plane of Al, with Ca at 0.18 Å beneath it as cut"]}, "method": {"name": "r²SCAN on a slab", "program": "dft", "known_error": "In our r²SCAN tests, work functions were 0.2 eV too low on average and up to 0.7 (37 faces of 16 crystals), and five elements' mean surface energies within 21% of measurement; compounds' are untested."}, "notes": ["The surface stress is rough: in our test on one face of a metal, it went from 0.8 to 1.9 N/m with the mesh and the thickness.", "The cut leaves half of one plane on each side, and a face that ends in a whole plane can have very different values.", "The cut breaks 23.3 Ca–Al (3.16 to 3.27 Å), 8.9 Ca–Ca (3.36 to 3.43 Å), 8.9 Ca–Rh (3.25 Å), 7.2 Al–Al (2.67 to 2.90 Å) and 7.2 Rh–Al (2.69 Å) bonds per nm², for the two new faces together.", "The slab's two sides differ, so its energy and stress are their means, and any pair of numbers is in the order of the terminations.", "The slab is bare and stoichiometric. A learned potential (PET-OMat) chose its cut and starting positions, from which r²SCAN relaxed it, with its middle held. A reconstruction may have been missed, and no other thickness was tried."], "values": {"mean_surface_energy_J_per_m2": 1.2, "work_function_eV": [3.43, 2.68], "mean_tensile_surface_stress_averaged_over_directions_N_per_m": 1.1, "outer_atoms_move_out_from_slab_middle_A": [{"Al": -0.2}, {"Al": -0.21}]}, "structure": {"cell": {"a": 5.568, "c": 8.801}, "sites": [["Ca", "4f", "1/3", "2/3", 0.0551], ["Rh", "2a", 0, 0, 0], ["Al", "6h", 0.8402, 0.6804, 0.25]], "relaxed_in": "r²SCAN", "starting_structure": "a calculated one from the Open Quantum Materials Database", "slab": {"atoms": 72, "thickness_A": 12.7, "surface_cell": {"a": 10.41, "b": 11.14, "gamma": 105.5}}}, "ground_state": {"method": "r²SCAN", "program": "dft", "energy_above_hull_meV_per_atom": 1, "magnetic_order": "none"}, "notes_on_the_results": {"notes": ["Another cut of this face gives 1.19 J/m², as the mean of its two sides.", "Another cut of this face gives 1.23 J/m²."]}, "run_times": {"this_property": ["The learned potential PET-OMat, first guess at the structure, which DFT may not use (12 atoms): 9 s on 4 vCPUs (AMD EPYC).", "The learned potential PET-OMat, screening and relaxations of candidate slabs, 3 runs (at most 112 atoms): from 57 s (1 face) to 4.8 min (12 faces) on 16 vCPUs (AMD EPYC), summing to 7.2 min.", "r²SCAN relaxation in a fixed cell, 6 runs (cell with vacuum): from 19 s (24 atoms, 49 k-points, 4 steps) to 2.7 min (72 atoms, 16 k-points, 5 steps) on 16 vCPUs, summing to 9.0 min.", "r²SCAN single point, 10 runs: from 20 s (24 atoms, 100 k-points, cell with vacuum) to 2.3 min (72 atoms, 30 k-points, cell with vacuum) on 16 vCPUs, summing to 11 min.", "r²SCAN single point (12 atoms, 800 k-points): 19 s on 4 vCPUs (AMD EPYC).", "Together these used 7.2 vCPU-hours.", "These runs were for 6 cuts of its faces together."]}}